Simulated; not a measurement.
{"formula": "Ca4Ta2O9", "space_group": "P-3c1", "property": "Bader charges", "method": {"name": "r²SCAN, with Bader's analysis of the density", "program": "our DFT code", "known_error": "In our tests on over 100 crystals, our DFT code's and VASP's mean charges of an element differed by 0.01 e in the median, and by about 0.3 e at most, in perchlorates, where our DFT code's match a calculation with all the electrons."}, "notes": ["A Bader charge is not an oxidation state: in a salt it's usually smaller, and in an alloy it also counts how the atoms share the space.", "Our own script averages the atoms' charges, and gives any maximum of the density on a bond between two like atoms of a non-metal or metalloid to those atoms.", "The values leave out spin–orbit coupling.", "The remaining notes are on the crystal's structure and ground state.", "In a wide-gap oxide of Ti, V, Nb, Ta, Mo or W, the gap in r²SCAN is typically 0 to 15% below the measured edge of absorption, by our tests."], "caution": "The crystal's structure or ground state is in some doubt; see the notes after the results.", "values": {"mean_charges_e": {"Ca": 1.59, "Ta": 2.96, "O": -1.37}, "mean_basin_volumes_Å3": {"Ca": 11.9, "Ta": 9.4, "O": 15.0}}, "structure": {"cell": {"a": 5.624, "c": 14.736}, "sites": [["Ca", "4d", "1/3", "2/3", 0.0245], ["Ca", "4d", "1/3", "2/3", 0.3051], ["Ta", "4c", 0, 0, 0.1464], ["O", "6f", 0.2617, 0, 0.25], ["O", "12g", 0.0403, 0.3233, 0.911]], "relaxed_in": "r²SCAN", "starting_structure": "a calculated one from the Materials Project"}, "ground_state": {"method": "r²SCAN", "program": "our DFT code", "energy_above_hull_meV_per_atom": 16, "magnetic_order": "none"}, "notes_on_the_results": {"notes": ["The remaining notes are on the crystal's structure and ground state.", "The crystal lies 16 meV per atom above another structure of this formula, one from the Materials Project in space group P2_1/c."]}, "run_times": {"this_property": ["Our DFT code, r²SCAN single point with Bader charges (30 atoms, 144 k-points): 12 s on 16 vCPUs (AMD EPYC)."]}}